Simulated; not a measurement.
{"formula": "Mg6Ir3Zn", "space_group": "C2/m", "property": "relaxed structure and formation energy", "method": {"name": "r²SCAN", "program": "dft", "known_error": "On alloys and other crystals with few anions or none in our tests, it missed measured formation enthalpies by 0.05 eV per atom and volumes by 1.5% on average. Its competing phases and elements may have used any of our builds. Put on one zero, their energies agreed within 0.13 meV per atom in nine of ten, but about one magnetic run in fifty ended in another state."}, "notes": ["A learned potential took the relaxation's first steps, and DFT finished it. No distortion of lower symmetry was looked for, except any that an order of spins or orbitals brings, so the crystal may be unstable against one.", "The values with spin–orbit coupling rest on a further run, with no atom moved. All the others leave it out.", "The hull is built from a list of measured and predicted phases of these elements, in the same method. Most of those were relaxed by a learned potential and then loosely by DFT, which in a few left the potential's cell as it was.", "In our tests the cohesive energies of 22 transition metals missed by 0.4 eV per atom on average, and a compound carries its elements' errors in proportion.", "The states at the Fermi level are averaged over about 0.1 eV.", "A label such as Mg1 counts that element's sites, in the structure's order.", "The formation energy is relative to hcp Mg, fcc Ir and hcp Zn.", "Our list of phases has no other structure of this formula, so none was compared."], "structure": {"cell": {"a": 10.099, "b": 4.461, "c": 8.659, "beta": 116.18}, "sites": [["Mg", "4i", 0.0447, 0, 0.7184], ["Mg", "4i", 0.2904, 0, 0.6165], ["Mg", "4i", 0.3512, 0, 0.004], ["Ir", "2a", 0, 0, 0], ["Ir", "4i", 0.2518, 0, 0.2497], ["Zn", "2d", 0, 0.5, 0.5]], "relaxed_in": "r²SCAN", "before_relaxation": {"source": "a calculated one from the Alexandria database", "space_group": "C2/m", "cell": {"a": 10.303, "b": 4.464, "c": 8.681, "beta": 116.1}, "sites": [["Mg", "4i", 0.0473, 0, 0.7202], ["Mg", "4i", 0.2924, 0, 0.6172], ["Mg", "4i", 0.3516, 0, 0.0028], ["Ir", "2a", 0, 0, 0], ["Ir", "4i", 0.2529, 0, 0.2488], ["Zn", "2d", 0, 0.5, 0.5]]}}, "values": {"formation_energy_eV_per_atom": -0.299, "energy_above_hull_meV_per_atom": 84, "cohesive_energy_eV_per_atom": 3.61, "band_gap_eV": 0.0, "states_at_fermi_level_per_eV_per_atom": 0.43, "unenhanced_sommerfeld_coefficient_mJ_per_K2_per_mol_of_atoms": 1.02, "density_g_per_cm3": 7.47, "volume_Å3_per_atom": 17.5, "magnetic_order": "none", "formation_energy_with_spin_orbit_eV_per_atom": -0.297, "band_gap_with_spin_orbit_eV": 0.0, "states_at_fermi_level_with_spin_orbit_per_eV_per_atom": 0.38, "dimensions_of_bonding": 3, "is_polar": false, "nearest_neighbours_Å": {"Ir–Zn": 2.49, "Ir–Ir": 2.51, "Mg–Ir": 2.63}, "neighbours": {"Mg1": "4 Ir (1 at 2.67, 2 at 2.96 and 1 at 3.13 Å), 2 Zn at 2.83 Å and 7 Mg at 2.98 to 3.35 Å", "Mg2": "3 Ir (2 at 2.63 and 1 at 3.02 Å), 1 Zn at 2.72 Å and 7 Mg at 2.87 to 3.35 Å", "Mg3": "5 Ir (2 at 2.70, 1 at 2.72 and 2 at 2.98 Å) and 7 Mg at 2.99 to 3.13 Å", "Ir1": "2 Ir at 2.51 Å and 6 Mg (2 at 2.67 and 4 at 2.70 Å)", "Ir2": "1 Zn at 2.49 Å, 1 Ir at 2.51 Å and 9 Mg at 2.63 to 3.13 Å", "Zn": "2 Ir at 2.49 Å and 6 Mg (2 at 2.72 and 4 at 2.83 Å)"}, "lowest_mixture_of_other_formulas": [{"formula": "Mg3Ir", "space_group": "P6_3cm", "share_of_atoms": 0.4, "formation_energy_eV_per_atom": -0.35, "structure_is_from": "the Materials Project"}, {"formula": "Mg2IrZn", "space_group": "Cmcm", "share_of_atoms": 0.4, "formation_energy_eV_per_atom": -0.406, "structure_is_by_analogy": true}, {"formula": "MgIr", "space_group": "Cmce", "share_of_atoms": 0.2, "formation_energy_eV_per_atom": -0.401, "structure_is_from": "the Materials Project"}], "energy_above_that_mixture_meV_per_atom": 84}, "notes_on_the_results": {"notes": ["No lower state came from starting with parallel or opposed spins."]}, "run_times": {"relaxation_and_ground_state": ["The learned potential PET-MAD, first guess at the structure, which DFT may not use (10 atoms): 16 s on 4 vCPUs (AMD EPYC).", "r²SCAN single point, 4 runs (10 atoms): from 11 s (192 k-points, light settings) to 16 s (240 k-points, light settings) on 4 vCPUs (Intel Xeon), summing to 56 s.", "r²SCAN single point, 8 runs: from 8 s (10 atoms, 480 k-points) to 28 s (20 atoms, 96 k-points, spin-polarised, light settings) on 16 vCPUs, summing to 1.8 min.", "r²SCAN relaxation, 2 runs (10 atoms): 8 s (240 k-points, 7 steps) and 12 s (480 k-points, 4 steps) on 16 vCPUs (AMD EPYC).", "r²SCAN single point with band energies (10 atoms, 288 k-points, bands at 377 k-points): 19 s on 16 vCPUs (Intel Xeon).", "r²SCAN single point with density of states (10 atoms, 120 k-points, 960-point k-mesh for the density of states): 15 s on 16 vCPUs (Intel Xeon).", "r²SCAN+SOC single point with density of states (10 atoms, 120 k-points, 960-point k-mesh for the density of states): 23 s on 16 vCPUs (AMD EPYC).", "Together these used 53 vCPU-minutes."]}}